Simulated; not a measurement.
{"formula": "C10H14B2Cl4N2O4Pd", "space_group": "P-1", "property": "electric field gradients and quadrupole couplings", "method": {"name": "r²SCAN+rVV10", "program": "dft", "known_error": "In our tests on 74 crystals, 83 quadrupole couplings of various elements lay typically 10% from the measured ones, and within 25% four times in five, though small ones can be far off."}, "notes": ["The gradients are for atoms at rest. Vzz is the tensor's principal value of largest size. A coupling is the size of eQVzz/h, for the isotope's tabulated quadrupole moment Q (Stone, IAEA, INDC(NDS)-0833, 2021). A site's number counts its element's sites in the structure's order.", "Our tests had no ²H, and no ¹⁴N in a molecule. Where water or a CH₃, NH₃ or NH₄ group turns, a measured coupling is an average, and can be far smaller."], "caution": "The crystal's structure or ground state is in some doubt; see the notes after the results.", "values": {"sites": {"N": {"Vzz_1e21_V_per_m2": 1.62, "asymmetry": 0.63, "isotope": "14N", "quadrupole_coupling_size_MHz": 0.798, "highest_NQR_line_MHz": 0.724}, "H1": {"Vzz_1e21_V_per_m2": 4.14, "asymmetry": 0.07, "isotope": "2H", "quadrupole_coupling_size_MHz": 0.286, "highest_NQR_line_MHz": 0.219}, "H2": {"Vzz_1e21_V_per_m2": 4.02, "asymmetry": 0.05, "isotope": "2H", "quadrupole_coupling_size_MHz": 0.278, "highest_NQR_line_MHz": 0.212}, "H3": {"Vzz_1e21_V_per_m2": 2.72, "asymmetry": 0.09, "isotope": "2H", "quadrupole_coupling_size_MHz": 0.188, "highest_NQR_line_MHz": 0.146}, "H4": {"Vzz_1e21_V_per_m2": 2.8, "asymmetry": 0.05, "isotope": "2H", "quadrupole_coupling_size_MHz": 0.193, "highest_NQR_line_MHz": 0.147}, "H5": {"Vzz_1e21_V_per_m2": 2.61, "asymmetry": 0.07, "isotope": "2H", "quadrupole_coupling_size_MHz": 0.18, "highest_NQR_line_MHz": 0.138}, "H6": {"Vzz_1e21_V_per_m2": 2.97, "asymmetry": 0.1, "isotope": "2H", "quadrupole_coupling_size_MHz": 0.205, "highest_NQR_line_MHz": 0.159}, "H7": {"Vzz_1e21_V_per_m2": 2.92, "asymmetry": 0.02, "isotope": "2H", "quadrupole_coupling_size_MHz": 0.201, "highest_NQR_line_MHz": 0.152}, "Pd": {"Vzz_1e21_V_per_m2": null}, "B": {"Vzz_1e21_V_per_m2": 2.96, "asymmetry": 0.2, "isotope": "11B", "quadrupole_coupling_size_MHz": 2.91, "highest_NQR_line_MHz": 1.46}, "C1": {"Vzz_1e21_V_per_m2": -3.83, "asymmetry": 0.79}, "C2": {"Vzz_1e21_V_per_m2": 3.66, "asymmetry": 0.58}, "C3": {"Vzz_1e21_V_per_m2": 3.36, "asymmetry": 0.23}, "C4": {"Vzz_1e21_V_per_m2": -3.82, "asymmetry": 0.76}, "C5": {"Vzz_1e21_V_per_m2": 4.91, "asymmetry": 0.09}, "O1": {"Vzz_1e21_V_per_m2": 12.0, "asymmetry": 0.28, "isotope": "17O", "quadrupole_coupling_size_MHz": 7.4, "highest_NQR_line_MHz": 2.19}, "O2": {"Vzz_1e21_V_per_m2": 11.6, "asymmetry": 0.15, "isotope": "17O", "quadrupole_coupling_size_MHz": 7.2, "highest_NQR_line_MHz": 2.15}, "Cl1": {"Vzz_1e21_V_per_m2": 17.5, "asymmetry": 0.32, "Vzz_axis": "towards a neighbouring Pd", "isotope": "35Cl", "quadrupole_coupling_size_MHz": 34.6, "highest_NQR_line_MHz": 17.6}, "Cl2": {"Vzz_1e21_V_per_m2": 18.4, "asymmetry": 0.21, "Vzz_axis": "towards a neighbouring Pd", "isotope": "35Cl", "quadrupole_coupling_size_MHz": 36.3, "highest_NQR_line_MHz": 18.3}}}, "structure": {"cell": {"a": 7.804, "b": 7.31, "c": 8.24, "alpha": 62, "beta": 84.47, "gamma": 78.56}, "sites": [["N", "2i", 0.5162, 0.8082, 0.3647], ["H", "2i", 0.0441, 0.6442, 0.5139], ["H", "2i", 0.1076, 0.343, -0.02], ["H", "2i", 0.2836, 0.7276, 0.3531], ["H", "2i", 0.2634, 0.2647, 0.2776], ["H", "2i", 0.2465, 0.1135, 0.6238], ["H", "2i", 0.5269, 0.8735, 0.2241], ["H", "2i", 0.5321, 0.4058, 0.1206], ["Pd", "1a", 0, 0, 0], ["B", "2i", 0.1877, 0.5385, 0.7353], ["C", "2i", 0.3736, 0.7254, 0.4461], ["C", "2i", 0.3503, 0.6455, 0.6344], ["C", "2i", 0.3675, 0.2672, 0.3539], ["C", "2i", 0.3544, 0.1861, 0.5422], ["C", "2i", 0.5166, 0.3482, 0.2671], ["O", "2i", 0.0497, 0.5428, 0.6428], ["O", "2i", 0.2008, 0.4229, 0.9205], ["Cl", "2i", 0.0161, 0.0434, 0.2586], ["Cl", "2i", 0.3006, 0.8903, 0.0042]], "relaxed_in": "r²SCAN+rVV10", "starting_structure": "a measured one from the Crystallography Open Database"}, "ground_state": {"method": "r²SCAN+rVV10", "program": "dft", "energy_above_hull_meV_per_atom": 197, "magnetic_order": "none"}, "notes_on_the_results": {"notes": ["In 10²¹ V/m², Vzz comes out as −17.6 (asymmetry 0.04) at Pd. That isn't given as a value, since it's what is left of large parts that cancel, on which our codes have disagreed.", "By Löwdin's projections, Cl1's p orbital along the axis of Vzz holds 1.64 electrons, and the two across it 1.93 each on average; Cl2's p orbital along the axis of Vzz holds 1.64 electrons, and the two across it 1.95 each on average. These counts move charge from anions to cations, so they compare only between sites with like neighbours, and to about 0.03 electron. In our tests such counts followed large changes of a gradient, but not always those of about 10%.", "The remaining notes are on the crystal's structure and ground state.", "The crystal's relaxation moved far from the starting structure.", "Its cell's a ends 13% longer than in the measured structure from which it began, which is beyond the usual error.", "In our tests on crystals of molecules, so narrow a gap in r²SCAN+rVV10 was typically 25 to 40% narrower than HSE06's."]}, "run_times": {"this_property": ["r²SCAN+rVV10 single point with electric field gradients (37 atoms, 120 k-points): 23 s on 16 vCPUs (AMD EPYC).", "r²SCAN+rVV10 single point (37 atoms, 120 k-points): 23 s on 16 vCPUs (AMD EPYC).", "Together these used 12 vCPU-minutes."]}}